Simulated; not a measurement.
{"formula": "LaBr3", "space_group": "P6_3/m", "property": "an insulator's quasiparticle gap, as photoemission measures it", "method": {"name": "G₀W₀, starting from the crystal as relaxed in r²SCAN+rVV10", "program": "dft", "settings": {"start": "r²SCAN"}, "as_run": ["G₀W₀ from r²SCAN, by the DFT code, on the structure that r²SCAN+rVV10 relaxed in the DFT code, with the screening's full dependence on frequency and without spin–orbit coupling or phonons. G₀W₀'s gap includes the effect of the self-energy's off-diagonal terms."], "by_quantity": ["band gap, least direct gap: G₀W₀ from r²SCAN"], "in_general": "One step of many-body perturbation theory corrects a starting functional's band edges for screened exchange and correlation. Excitons, phonons and spin–orbit coupling, which usually lower absorption edges, are left out. Started from r²SCAN it averaged 0.1 eV above 24 simple solids' measured gaps, and started from HSE06 0.3, scattering by 0.2. Those tests extrapolated the basis, where this calculation takes the DFT code's correction for it, and their errors needn't hold where compact d or f levels form a band edge. None of these tests had the self-energy's off-diagonal terms. The DFT code calculates the quasiparticle levels. Our own scripts extrapolate them in k-points, apply the DFT code's correction for the incomplete basis and the effect of its off-diagonal terms, interpolate the corrections onto the crystal's denser bands, and for heavy atoms may estimate spin–orbit coupling from its effect in r²SCAN."}, "caution": "Some of these results are doubtful; see the notes after them.", "values": {"band_gap_by_G₀W₀_from_r²SCAN_in_eV": 5.56, "least_direct_gap_by_G₀W₀_from_r²SCAN_in_eV": 5.56, "excess_of_the_least_direct_gap_over_the_band_gap_by_G₀W₀_from_r²SCAN_in_eV": 0}, "structure": {"cell": {"a": 7.964, "c": 4.509}, "sites": [["La", "2c", "1/3", "2/3", 0.25], ["Br", "6h", 0.3841, 0.086, 0.25]], "relaxed_in": "r²SCAN+rVV10", "starting_structure": "a measured one from the Crystallography Open Database"}, "notes_on_the_results": {"notes": ["G₀W₀ from r²SCAN, by the DFT code, on the structure that r²SCAN+rVV10 relaxed in the DFT code, with the screening's full dependence on frequency and without spin–orbit coupling or phonons. G₀W₀'s gap includes the effect of the self-energy's off-diagonal terms.", "Band gap by G₀W₀: 5.56 eV, direct, at Γ. Other k-points, in another valley or along a flat band, lie so near an edge in energy that whether the gap is direct is too close to tell. Taken at face value, the valence band is 0.02 eV lower at M than at Γ.", "The off-diagonal terms bring another state to the conduction bottom.", "Convergence: 36 k-points, with the screening and the empty bands cut off at 100 eV, give an unconverged 6.01 eV between the two states that form the edges once the basis is corrected, but before the bands mix. Extrapolating the mesh, from 16 and 36 points, changes that by 0.00 eV. The DFT code's own correction for the incomplete basis, taken from two further runs on that finer mesh, one without it and one with it and with the program's own choice of bands and screening cutoff, changes it by +0.09 eV. The self-energy's off-diagonal terms, which let the bands mix, are from one more run on that mesh, with more bands, and change the gap by −0.55 eV. The numerical error is about ±0.26 eV, mostly from the basis. That error's share from the basis isn't measured for this crystal, but is taken as 40% of the correction, and at least 0.25 eV. That of the mixing is taken as 1% of the gap.", "r²SCAN can mix the empty f levels of La with the d levels, which the off-diagonal terms can undo. Any remark on the bands' order is for the states before they mix. The compact f levels of La converge very slowly with the basis in GW, so where they form a band edge, the gap rests on the DFT code's correction for that basis, and may be off by a few tenths of an eV. Spin–orbit coupling narrows r²SCAN's gap by 0.22 eV, and with its effect on each edge G₀W₀ would give about 5.35 eV, or more, since its conduction bottom may be another state.", "The self-energy's off-diagonal terms, which G₀W₀ usually leaves out, are included here. They change its band gap by −0.55 eV, and that figure may be off by an amount that isn't measured for this crystal."], "on_the_method": {"caveats": ["r²SCAN can mix the empty f levels of La with the d levels, which the off-diagonal terms can undo. Any remark on the bands' order is for the states before they mix. The compact f levels of La converge very slowly with the basis in GW, so where they form a band edge, the gap rests on the DFT code's correction for that basis, and may be off by a few tenths of an eV. Spin–orbit coupling narrows r²SCAN's gap by 0.22 eV, and with its effect on each edge G₀W₀ would give about 5.35 eV, or more, since its conduction bottom may be another state.", "The self-energy's off-diagonal terms, which G₀W₀ usually leaves out, are included here. They change its band gap by −0.55 eV, and that figure may be off by an amount that isn't measured for this crystal.", "The numerical error is about ±0.26 eV, mostly from the basis. That error's share from the basis isn't measured for this crystal, but is taken as 40% of the correction, and at least 0.25 eV. That of the mixing is taken as 1% of the gap."], "uncertainty_of_the_calculation": {"band gap": "0.26 eV"}}}, "run_times": {"this_calculation": ["G₀W₀@r²SCAN quasiparticle energies with their ground state, 2 runs (8 atoms, 594 bands, 100 eV screening cutoff): 2.0 min (16 k-points) and 4.7 min (36 k-points) on 4 vCPUs (Intel Xeon).", "G₀W₀@r²SCAN quasiparticle energies without the basis correction, with their ground state (8 atoms, 36 k-points, 594 bands, 100 eV screening cutoff): 46 s on 16 vCPUs (Intel Xeon).", "G₀W₀@r²SCAN quasiparticle energies with the basis correction, with their ground state (8 atoms, 36 k-points, 374 bands, 100 eV screening cutoff): 38 s on 16 vCPUs (Intel Xeon).", "G₀W₀@r²SCAN quasiparticle energies with the basis correction and off-diagonal terms, with their ground state (8 atoms, 36 k-points, 423 bands, 100 eV screening cutoff): 42 s on 16 vCPUs (Intel Xeon).", "r²SCAN+rVV10 single point with band energies, 2 runs (8 atoms, 45 k-points): 4 s (bands at 1 k-point) and 6 s (bands at 8 k-points) on 4 vCPUs (Intel Xeon).", "r²SCAN single point, 2 runs (8 atoms): 11 s (200 k-points) and 13 s (45 k-points) on 4 vCPUs (Intel Xeon).", "r²SCAN single point with band energies, 3 runs (8 atoms, 45 k-points): from 4 s (bands at 1 k-point) to 22 s (bands at 57 k-points) on 4 vCPUs (Intel Xeon), summing to 32 s.", "r²SCAN+SOC single point with band energies (8 atoms, 45 k-points, with a search for the band edges over many further k-points): 7 s on 16 vCPUs (AMD EPYC).", "Together these used 67 vCPU-minutes."]}}